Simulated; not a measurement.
{"formula": "Ca3MgO4", "space_group": "Cmmm", "property": "point defect", "of": {"defect": "O vacancy", "site": ["O", "4h", 0.2641, 0, 0.5]}, "method": {"name": "HSE06 supercell at one k-point, with the atoms held where r²SCAN left them after a search in PBEsol, and corrected for its size", "program": "VASP 6.6.1, with our DFT code for the band gap and the permittivities, and pydefect 0.10.1 for the correction", "known_error": "Seven anion vacancies' levels were 0.5 eV from measured ones on average."}, "notes": ["The remaining notes are on the crystal's structure and ground state.", "The gap in r²SCAN is typically 20 to 30% too narrow, by our tests."], "caution": "Some of these results are doubtful; see the notes after them.", "values": {"host_band_gap_eV": 5.61, "stable_charges": [2, 1, 0], "further_charges_may_be_stable": true, "transition_levels": [{"charges": "+2/+1", "above_valence_band_eV": 2.5, "below_conduction_band_eV": 3.11}, {"charges": "+1/0", "above_valence_band_eV": 3.79, "below_conduction_band_eV": 1.82}]}, "structure": {"cell": {"a": 6.602, "b": 9.329, "c": 3.302}, "sites": [["Ca", "2a", 0, 0, 0], ["Ca", "4f", 0.25, 0.25, 0.5], ["Mg", "2b", 0.5, 0, 0], ["O", "4h", 0.2641, 0, 0.5], ["O", "4i", 0, 0.2577, 0]], "relaxed_in": "r²SCAN", "starting_structure": "a calculated one from the Alexandria database"}, "ground_state": {"method": "r²SCAN", "program": "our DFT code", "energy_above_hull_meV_per_atom": 85, "magnetic_order": "none"}, "notes_on_the_results": {"notes": ["Charges from +2 to 0 were calculated, in a supercell of 72 atoms whose images lie 9.9 Å apart. There, at one mean-value k-point, away from Γ, VASP relaxed seven defect structures with PBEsol, and then, with r²SCAN, the best at each charge that the defect held. A relaxation stops, often at its first step in the second functional, once it is predicted to gain under 4 meV more in the first or 8 meV in the second, and that gain is counted. One that runs out of steps may have up to 50 meV left. The size correction (after Kumagai and Oba) uses a static permittivity of 16.3 to 19.0 by axis. Of two sites it is on the one that is lowest at a charge of +2, by 0.15 eV in PBEsol. Its other charges were started only there, and on another site its levels may differ.", "VASP then ran HSE06 on three of the defect's structures and on the perfect cell, with the atoms held. Those are the states that were stable in r²SCAN or might become so, and the hybrid hasn't tested any other charge. The valence-band top is the perfect cell's highest level, moved by r²SCAN's step from its k-point to the true top, and the gap of 5.6 eV is HSE06's by our DFT code.", "As the Fermi level rises through the gap, the defect's charge goes from +2 to +1, then 0. (+2/+1) lies 2.50 eV above the valence-band top and 3.11 eV below the conduction-band bottom. (+1/0) lies 3.79 eV above the valence-band top and 1.82 eV below the conduction-band bottom. No negative state was found to be stable in the gap.", "Counting from the valence-band top, the study from r²SCAN's energies, in the same gap, has (+2/+1) at 2.50 eV; (+1/0) at 3.87 eV.", "At a charge of +2, its 2 nearest Mg (at first 2.27 Å away) move about 0.3 Å outwards, and its 4 nearest Ca (at first 2.33 to 2.40 Å away) move about 0.15 Å outwards. At a charge of +1, with one unpaired electron and 56% of the atoms' spin on four Ca and one O, its 2 nearest Mg (at first 2.27 Å away) move about 0.2 Å outwards, and its 4 nearest Ca (at first 2.33 to 2.40 Å away) move about 0.05 Å outwards. At a charge of 0, its 2 nearest Mg (at first 2.27 Å away) move about 0.1 Å outwards, and its 4 nearest Ca (at first 2.33 to 2.40 Å away) move by under 0.05 Å on average.", "No run was made at a negative charge, since the search stops where PBEsol shows no level of the defect's own for more electrons, so such a state isn't ruled out.", "HSE06 often makes so wide a gap too narrow, by a few tenths of an eV or, in the widest, by over 2 eV, so levels may lie further from one edge or both than is given, and one just inside the true gap may be missed."]}, "run_times": {"this_property": ["Our DFT code, r²SCAN single point (8 atoms, 96 k-points): 4 s on 4 vCPUs (AMD EPYC).", "Our DFT code, HSE06 single point with band energies (8 atoms, 54 k-points, bands at 1 k-point): 13 s on 16 vCPUs (AMD EPYC).", "Our DFT code, r²SCAN single point with band energies (8 atoms, 225 k-points, bands at 4 k-points): 6 s on 4 vCPUs (AMD EPYC).", "Our DFT code, r²SCAN DFPT Γ-point phonons, permittivity and Born charges with their ground state (8 atoms, 96 k-points, further k-points of its own for the field's response): 14 s on 16 vCPUs (AMD EPYC).", "pydefect, finite-size charge corrections, 9 runs: 2 to 3 s each on 4 vCPUs (AMD EPYC), summing to 20 s.", "Its runs, timed or not, include those on the perfect crystal, and the semilocal search for the defect's structures."]}}